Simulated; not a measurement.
{"formula": "Sr5CaBr12", "space_group": "C2/m", "property": "band gap", "method": {"name": "HSE06, without phonons or spin–orbit coupling, but for the values that name the coupling", "program": "dft"}, "notes": ["Whether the gap is direct is left open, since the calculated cell is nearly 3 copies of a smaller one, whose bands it folds together."], "structure": {"cell": {"a": 7.813, "b": 13.532, "c": 12.4, "beta": 102.13}, "sites": [["Sr", "2a", 0, 0, 0], ["Sr", "4g", 0, 0.3332, 0], ["Sr", "4h", 0, 0.1667, 0.5], ["Ca", "2d", 0, 0.5, 0.5], ["Br", "4i", 0.2221, 0, 0.6249], ["Br", "4i", 0.3759, 0, 0.1283], ["Br", "8j", 0.2014, 0.3402, 0.6248], ["Br", "8j", 0.1229, 0.1668, 0.8692]], "relaxed_in": "r²SCAN+rVV10", "starting_structure": "a calculated one from the Alexandria database"}, "values": {"band_gap_eV": 5.52, "gap_type": null, "least_direct_gap_eV": null, "band_gap_with_spin_orbit_eV": 5.44}, "ground_state": {"method": "r²SCAN+rVV10", "program": "dft", "energy_above_hull_meV_per_atom": 53, "band_gap_eV": 4.93, "magnetic_order": "none"}, "notes_on_the_results": {"notes": ["The gap with spin–orbit coupling is HSE06's, less the 0.08 eV that the coupling takes from the gap in r²SCAN on this structure."], "on_the_method": {"known_error": "In our tests on ten ionic halides to which it gave 4 to 6 eV, HSE06 was 1.1 to 2.6 eV narrower than the measured band gap."}}, "run_times": {"this_property": ["HSE06 single point with band energies (18 atoms, 12 k-points, bands at 4 k-points): 25 s on 16 vCPUs (AMD EPYC).", "r²SCAN single point (18 atoms, 18 k-points): 13 s on 4 vCPUs (Intel Xeon).", "r²SCAN single point (18 atoms, 63 k-points): 10 s on 16 vCPUs (Intel Xeon).", "r²SCAN single point with band energies (18 atoms, 18 k-points, bands at 62 k-points): 14 s on 16 vCPUs (AMD EPYC).", "r²SCAN single point with band energies (18 atoms, 18 k-points, bands at 5 k-points): 8 s on 4 vCPUs (AMD EPYC).", "r²SCAN+SOC single point with band energies (18 atoms, 18 k-points, with a search for the band edges over many further k-points): 28 s on 16 vCPUs (Intel Xeon).", "Together these used 22 vCPU-minutes.", "Of these, the runs added for a study of the band edges with spin–orbit coupling (methods run: r²SCAN, r²SCAN+SOC) used 15 vCPU-minutes.", "A calculation may also rest on runs that weren't added for it."]}}